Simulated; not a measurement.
{"formula": "Zr6RuZn", "space_group": "I4/mmm", "property": "optical response and colour of a metal", "method": {"name": "r²SCAN", "program": "dft", "known_error": "In our tests on 21 metals, its reflectance near 633 nm missed the measured one by 4 percentage points in the median, but by 19 to 28 in copper, TiN and AuAl₂, and in an earlier test by 38 in VN."}, "notes": ["The spectrum is that of independent particles, without local fields or spin–orbit coupling. The free electrons' damping isn't calculated, but taken as 0.1 eV. The transitions between bands are smeared by 0.1 eV, and their lifetimes, which would smooth peaks and dips, are left out.", "A reflectance is a flat surface's at normal incidence, and the colour is that of its mirror reflection in daylight. They and ε are means over polarisations. The film is free-standing and has that mean ε, and the sunlight is AM1.5G. The sphere is far smaller than the wavelength, and a value for a range is a mean over photon energy. The dip is the lowest clear local minimum from 390 to 750 nm, and its place is only rough.", "The lowest plasmon is taken as the first energy at which ε₁ rises through zero with an ε₂ under 2, or under 5 if that zero is sharp. The strongest peak of energy loss can lie far higher. Over 8 eV ε₁ often grazes zero, so the plasmon can be many eV wide, and another zero could have counted. Its energy hasn't been tested against measurement."], "structure": {"cell": {"a": 4.635, "c": 15.257}, "sites": [["Zr", "4e", 0, 0, 0.2499], ["Zr", "8g", 0, 0.5, 0.1096], ["Ru", "2a", 0, 0, 0], ["Zn", "2b", 0, 0, 0.5]], "relaxed_in": "r²SCAN", "starting_structure": "a calculated one from the Alexandria database"}, "values": {"unscreened_plasma_energy_of_free_electrons_eV": 3.12, "least_unscreened_plasma_energy_over_polarisations_eV": 2.62, "polarisation_of_plasmon_and_onset": "across c", "lowest_plasmon_eV": 9.95, "interband_onset_eV": null, "reflectance_percent": {"450 nm": 52, "550 nm": 61, "633 nm": 62, "650 nm": 62}, "permittivity_at_633_nm": {"ε1": -5.1, "ε2": 27}, "dip_in_reflectance": {"wavelength_nm": 400, "reflectance_percent": 51}, "interband_ε2": {"0.5 eV": 87, "0.75 eV": 71, "1 eV": 54, "1.25 eV": 39, "1.5 eV": 35, "2 eV": 27, "3 eV": 16, "5 eV": 8.9}, "plasmonic_quality_−ε1/ε2_at_633_nm": 0.19, "colour_CIELAB": {"L*": 82, "a*": 0, "b*": 7, "C*": 7}, "sunlight_absorbed_by_an_opaque_piece_percent": 37, "daylight_through_a_10_nm_film_percent": 20, "width_of_hyperbolic_range_eV": 0.0, "absorption_of_a_small_sphere_in_water_um2_per_um3": {"400 to 700 nm": 14, "700 to 1350 nm": 3.9}, "mean_interband_ε2_from_800_to_2500_nm": 56}, "ground_state": {"method": "r²SCAN", "program": "dft", "energy_above_hull_meV_per_atom": 45, "magnetic_order": "none"}, "notes_on_the_results": {"notes": ["The free electrons' plasma energy is 3.12 eV (3.3 across c and 2.6 along c). The plasmon is given for light polarised across c, where the crystal conducts best. That polarisation's ε₁ first rises through zero at 0.51 eV, but with an ε₂ of 94 that is too damped to count as a plasmon. The lowest zero that is sharp, or has little loss, is the plasmon at 9.95 eV.", "For light polarised across c, the ε₂ of the transitions between bands is already over 1 at 0.3 eV, the lowest energy that is looked at, so no onset is given. A clear window, in which it stays under 1 just above the plasmon, is looked for only where the plasmon lies under 5 eV.", "The absorption of a small sphere of it in water has no strong, clear peak between 0.5 and 5 eV, but rises to 60 μm² per μm³ by 5 eV. The sphere's plasmon needs ε₁ near −3.5 and a small ε₂.", "From 0.62 eV to 0.80 eV, ε₁ is negative for one polarisation and positive for another, and that is the widest of several such stretches. But to count as hyperbolic it has to be larger in size than ε₂ in both, and no such range is 0.05 eV wide. Within that stretch it comes nearest at 0.72 eV, where ε is −8.7 + 75i across c and 6.2 + 75i along c."]}, "run_times": {"this_property": ["r²SCAN single point with independent-particle optics (8 atoms, 400 k-points, 200-point k-mesh for the optics, 134 bands, k·p interpolation between the k-points): 63 s on 4 vCPUs (AMD EPYC)."]}}